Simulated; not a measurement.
{"formula": "Zn3MnS4", "space_group": "Pmn2_1", "property": "relaxed structure and formation energy", "method": {"name": "r²SCAN", "program": "dft", "known_error": "On compounds other than oxides and halides in our tests, it missed measured formation enthalpies by 0.06 eV per atom and volumes by 1.6% on average. Its competing phases and elements may have used any of our builds. Put on one zero, their energies agreed within 0.13 meV per atom in nine of ten, but about one magnetic run in fifty ended in another state."}, "notes": ["A learned potential took the relaxation's first steps, and DFT finished it. No distortion of lower symmetry was looked for, except any that an order of spins or orbitals brings, so the crystal may be unstable against one.", "The hull is built from a list of measured and predicted phases of these elements, in the same method. Most of those were relaxed by a learned potential and then loosely by DFT, which in a few left the potential's cell as it was.", "In our tests the cohesive energies of 22 transition metals missed by 0.4 eV per atom on average, and a compound carries its elements' errors in proportion.", "A label such as Zn1 counts that element's sites, in the structure's order.", "The formation energy is relative to hcp Zn, antiferromagnetic δ-Mn (lower in r²SCAN than its usual form) and orthorhombic S₈.", "Its gap is called direct or indirect in the zone of the magnetic cell, which is twice as large as the crystal's primitive cell and folds its bands.", "r²SCAN can choose the wrong magnetic order, or give one to a crystal that really has none."], "caution": "Some of these results are doubtful; see the notes after them.", "values": {"formation_energy_eV_per_atom": -0.939, "energy_above_hull_meV_per_atom": 78, "cohesive_energy_eV_per_atom": 3.37, "band_gap_eV": 2.65, "gap_is_direct": true, "least_direct_gap_eV": 2.65, "density_g_per_cm3": 3.77, "volume_Å3_per_atom": 20.9, "magnetic_order": "antiferromagnetic", "kind_of_order_is_decided_in_this_method": true, "net_moment_μB_per_formula_unit": 0.0, "dimensions_of_bonding": 3, "is_polar": true, "nearest_neighbours_Å": {"Zn–S": 2.32, "Mn–S": 2.38}, "neighbours": {"Zn1": "4 S (2 at 2.32, 1 at 2.34 and 1 at 2.36 Å) [ZnS₄ tetrahedron, angles 104 to 114°]", "Zn2": "4 S (2 at 2.32 and 2 at 2.36 Å) [ZnS₄ tetrahedron, angles 104 to 114°]", "Mn": "4 S (2 at 2.38, 1 at 2.39 and 1 at 2.63 Å) [MnS₄, with angles of 95, 119 and 120°]", "S1": "3 Zn (2 at 2.32 and 1 at 2.36 Å) and 1 Mn at 2.39 Å", "S2": "3 Zn (1 at 2.34 and 2 at 2.36 Å) and 1 Mn at 2.63 Å", "S3": "3 Zn (2 at 2.32 and 1 at 2.36 Å) and 1 Mn at 2.38 Å"}, "shortest_distances_of_other_pairs_Å": {"Zn–Mn": 3.15, "Zn–Zn": 3.85}, "lowest_mixture_of_other_formulas": [{"formula": "ZnS", "space_group": "F-43m", "share_of_atoms": 0.75, "formation_energy_eV_per_atom": -0.982, "structure_is_from": "the Materials Project"}, {"formula": "MnS", "space_group": "F-43m", "share_of_atoms": 0.25, "formation_energy_eV_per_atom": -1.12, "structure_is_from": "the Materials Project"}], "energy_above_that_mixture_meV_per_atom": 78}, "structure": {"cell": {"a": 7.827, "b": 6.771, "c": 6.309}, "sites": [["Zn", "2a", 0, 0.1745, 0], ["Zn", "4b", 0.2466, 0.3374, 0.5005], ["Mn", "2a", 0, 0.8361, 0.3416], ["S", "2a", 0, 0.1873, 0.3742], ["S", "2a", 0, 0.8364, 0.924], ["S", "4b", 0.2381, 0.3409, 0.8743]], "relaxed_in": "r²SCAN", "before_relaxation": {"source": "a calculated one from the Alexandria database", "space_group": "Pmn2_1", "cell": {"a": 7.864, "b": 6.805, "c": 6.43}, "sites": [["Zn", "2a", 0, 0.1765, 0], ["Zn", "4b", 0.2446, 0.338, 0.5005], ["Mn", "2a", 0, 0.8353, 0.3253], ["S", "2a", 0, 0.1838, 0.3713], ["S", "2a", 0, 0.8361, 0.9272], ["S", "4b", 0.2399, 0.34, 0.8713]]}}, "notes_on_the_results": {"notes": ["Through its 4 S, each Zn shares an edge with 1 Mn, and corners with 8 Zn (Zn–S–Zn 111 to 117°) and 2 Mn. Through its 4 S, Mn shares edges with 3 Zn, and corners with 6 Zn.", "Another structure of this formula, one from the Materials Project in space group P3m1, lies 67 meV per atom below the crystal. That structure has a formation energy of −1.006 eV per atom and 20.0 Å³ per atom, and is listed with 8 atoms in its primitive cell. On its own mesh of k-points, that structure's gap is 2.5 eV in r²SCAN (a full calculation may find another magnetic order, and a gap that differs by about 1 eV).", "The MnS in the mixture lies 45 meV per atom below its usual form, which is in space group Fm-3m (COD 9008675).", "Without a U, the gap in r²SCAN of a compound with moments on an open d shell can be several times too narrow."]}, "run_times": {"relaxation_and_ground_state": ["The learned potential PET-OMat, first guess at the structure, which DFT may not use (16 atoms): 11 s on 4 vCPUs (AMD EPYC).", "r²SCAN single point, 7 runs (spin-polarised): from 18 s (16 atoms, 24 k-points, light settings) to 46 s (16 atoms, 36 k-points) on 4 vCPUs (Intel Xeon), summing to 3.0 min.", "r²SCAN single point, 7 runs (spin-polarised): from 15 s to 58 s (both of those: 32 atoms, 12 k-points, light settings) on 16 vCPUs (Intel Xeon), summing to 3.8 min.", "r²SCAN relaxation (16 atoms, 36 k-points, spin-polarised, 6 steps): 17 s on 16 vCPUs (Intel Xeon).", "r²SCAN single point with band energies, 2 runs (32 atoms, 54 k-points, spin-polarised): 56 s (bands at 11 k-points) and 1.7 min (bands at 44 k-points) on 16 vCPUs (Intel Xeon).", "Together these used 2.0 vCPU-hours."]}}